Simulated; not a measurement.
{"formula": "Ga2Al2As2O9", "space_group": "Pbam", "property": "Seebeck coefficient against doping and temperature", "of": {"carriers": "electrons"}, "method": {"name": "Boltzmann equation at a constant relaxation time, on HSE06's bands with spin–orbit coupling, as our own script fitted them to its levels and r²SCAN's", "program": "The DFT code and BoltzTraP2 26.3.1", "known_error": "In our only tests with gaps over 1 eV in r²SCAN, on three oxides and TiCoSb, whose gaps reach 2.2 eV, it fell short of all 14 measured coefficients, typically by a third."}, "notes": ["BoltzTraP2 interpolated the bands from 202 k-points that symmetry leaves distinct, and misses further points near the edges by about 2 meV.", "Each mass is that of one parabolic band with as many electrons and the same conductivity or Seebeck coefficient.", "The values without an axis are for grains of all orientations side by side.", "While one sign of carrier conducts, the coefficient depends on how the relaxation time changes with energy, and not on its length. The second set of values has scattering in proportion to the density of states, which in doped crystals missed measurements by more, nearly always falling short, and sometimes had the wrong sign.", "The highest power factor is sought among the dopings of 10¹⁷ to 10²¹ per cm³ that give the coefficient the carriers' own sign, and leave the Fermi level within 0.5 eV of the gap.", "Doping only moves the Fermi level in the static crystal's bands, which is crude at 10²¹ per cm³. Phonon drag and polarons are left out, and whether the crystal can be so doped or so heated isn't calculated.", "The remaining notes are on the crystal's structure and ground state.", "The gap in r²SCAN is typically 20 to 30% too narrow, by our tests."], "structure": {"cell": {"a": 7.787, "b": 7.935, "c": 5.645}, "sites": [["Ga", "4g", 0.1559, 0.3376, 0], ["Al", "4e", 0, 0, 0.245], ["As", "4h", 0.1892, 0.6851, 0.5], ["O", "2c", 0, 0.5, 0], ["O", "4g", 0.1177, 0.8988, 0], ["O", "4h", 0.1354, 0.9082, 0.5], ["O", "8i", 0.1501, 0.1942, 0.2664]], "relaxed_in": "r²SCAN", "starting_structure": "a guess, made by putting other elements into another crystal's structure, and relaxing or resizing it with learned potentials"}, "values": {"net_doping_per_cm3": [1e+18, 1e+19, 1e+20, 1e+21], "seebeck_coefficient_microvolt_per_K": {"300 K": [-468, -273, -106, -23], "600 K": [-559, -362, -176, -49], "900 K": [-612, -414, -223, -75]}, "seebeck_coefficient_with_scattering_by_density_of_states_microvolt_per_K": {"300 K": [-418, -226, -73, -3], "600 K": [-508, -312, -132, -15], "900 K": [-559, -362, -174, -27]}, "seebeck_coefficient_by_axis_microvolt_per_K": {"a": {"300 K": [-468, -273, -106, -25], "600 K": [-559, -362, -177, -52], "900 K": [-613, -416, -224, -76]}, "b": {"300 K": [-469, -274, -107, -13], "600 K": [-561, -364, -179, -44], "900 K": [-616, -418, -227, -76]}, "c": {"300 K": [-466, -272, -104, -24], "600 K": [-556, -359, -173, -49], "900 K": [-609, -411, -220, -71]}}, "conductivity_over_relaxation_time_1e18_per_ohm_m_s": {"300 K": [0.036, 0.36, 3.5, 29], "600 K": [0.035, 0.35, 3.4, 28], "900 K": [0.034, 0.33, 3.3, 27]}, "conductivity_over_relaxation_time_by_axis_1e18_per_ohm_m_s": {"a": {"300 K": [0.051, 0.51, 4.9, 41], "600 K": [0.049, 0.49, 4.8, 41], "900 K": [0.047, 0.47, 4.6, 39]}, "b": {"300 K": [0.019, 0.19, 1.9, 16], "600 K": [0.018, 0.18, 1.8, 16], "900 K": [0.018, 0.18, 1.8, 15]}, "c": {"300 K": [0.039, 0.39, 3.8, 29], "600 K": [0.037, 0.37, 3.6, 29], "900 K": [0.035, 0.35, 3.4, 28]}}, "fermi_level_above_the_conduction_band_bottom_eV": {"300 K": [-0.08, -0.01, 0.09, 0.4], "600 K": [-0.21, -0.08, 0.06, 0.39], "900 K": [-0.36, -0.18, 0.02, 0.37]}, "conductivity_mass_in_electron_masses": {"300 K": [0.77, 0.78, 0.8, 0.97], "600 K": [0.81, 0.81, 0.83, 0.99], "900 K": [0.84, 0.84, 0.86, 1.0]}, "seebeck_mass_in_electron_masses": {"300 K": [0.82, 0.82, 0.83, 0.75], "600 K": [0.83, 0.83, 0.84, 0.83], "900 K": [0.84, 0.84, 0.84, 0.86]}, "highest_power_factor_over_relaxation_time_1e10_W_per_m_K2_s": {"300 K": 4.0, "600 K": 11, "900 K": 19}, "doping_at_that_power_factor_per_cm3": {"300 K": 7e+19, "600 K": 2e+20, "900 K": 3e+20}, "seebeck_coefficient_at_that_power_factor_microvolt_per_K": {"300 K": -129, "600 K": -136, "900 K": -144}, "gap_of_these_bands_eV": 4.99}, "ground_state": {"method": "r²SCAN", "program": "dft", "energy_above_hull_meV_per_atom": 0, "magnetic_order": "none"}, "notes_on_the_results": {"notes": ["The bands are r²SCAN's, corrected by a fit to HSE06's own levels at 38 k-points. Near the edges the fit misses a point that is left out of it by about 7 meV, on average.", "The bands have a gap of 4.99 eV, against a gap of 4.09 eV in r²SCAN with spin–orbit coupling.", "Within 0.3 eV of their bottom, the conduction bands have minima at the zone-boundary point k = (0, 0, 0.5) (one valley). Here k is in the reciprocal axes of the conventional cell. Valleys with a barrier of under 15 meV between them count as one."]}, "run_times": {"this_property": ["r²SCAN+SOC single point with band energies, 8 runs (30 atoms, 24 k-points): from 20 s (bands at 8 k-points) to 63 s (bands at 51 k-points) on 16 vCPUs, summing to 5.0 min.", "Gaussian-process model of a hybrid's correction to the bands, 3 runs: 2 s each on 4 vCPUs, summing to 6 s.", "HSE06+SOC single point with band energies, 5 runs (30 atoms, 3×3×3 k-mesh, bands at 6 k-points, light settings): 2.0 to 4.0 min each on 16 vCPUs, summing to 13 min.", "BoltzTraP2, band interpolation and Boltzmann transport (30 atoms, 12 bands, 202 irreducible k-points): 4 s on 4 vCPUs (AMD EPYC).", "BoltzTraP2, band interpolation and search for valleys (30 atoms, 12 bands, 202 irreducible k-points): 2 s on 4 vCPUs (AMD EPYC).", "Together these used 4.8 vCPU-hours."]}}